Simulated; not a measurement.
{"formula": "Sr2GaNbO6", "space_group": "C2/m", "property": "phonon spectrum", "method": {"name": "harmonic phonons by finite displacements in r²SCAN", "program": "The DFT code for the forces and phonopy 4.13 for the interpolation, with our own scripts for the force constants and sums", "known_error": "In our tests of r²SCAN on insulators without moments, the highest optical frequency at Γ, without any longitudinal shift, was typically 1.3% from the measured one (91 crystals) and the entropy at 298 K 1.2% (62), with nine in ten within about 6 and 4%, but one soft polar mode was 30% too low."}, "notes": ["The force constants are from frozen waves at 6 distinct wavevectors, on a superlattice that is at least 11 Å across.", "The LO–TO splitting is from Born charges and ε∞ found by perturbation theory with r²SCAN.", "The sums over the modes are given whether or not the crystal survives to each temperature, and leave out anharmonicity and thermal expansion.", "An instability between the calculated wavevectors could be missed, as could a weak one to a uniform strain.", "The Debye temperature is that of a Debye spectrum with the same mean frequency, and can lie far from the usual one, which rests on the sound waves.", "Wavevectors q are in the reciprocal axes of the conventional cell.", "The remaining notes are on the crystal's structure and ground state.", "In a wide-gap oxide of Ti, V, Nb, Ta, Mo or W, the gap in r²SCAN is typically 0 to 15% below the measured edge of absorption, by our tests."], "caution": "Some of these results are doubtful; see the notes after them.", "structure": {"cell": {"a": 9.652, "b": 5.574, "c": 5.593, "beta": 125.4}, "sites": [["Sr", "4i", 0.2503, 0, 0.7516], ["Ga", "2a", 0, 0, 0], ["Nb", "2d", 0, 0.5, 0.5], ["O", "4i", 0.2499, 0, 0.2887], ["O", "8j", 0.0199, 0.2498, 0.7699]], "relaxed_in": "r²SCAN", "starting_structure": "a calculated one from the Alexandria database"}, "values": {"has_imaginary_modes": false, "highest_frequency_cm-1": 835, "optical_frequencies_at_gamma_cm-1": [34, 35, 126, 134, 136, 137, 141, 154, 156, 237, 239, 244, 253, 266, 287, 327, 331, 332, 429, 436, 440, 534, 534, 600, 604, 611, 835], "frequencies_at_zone_boundary_cm-1": {"q = (1, 0, 0)": [33, 98, 99, 110, 118, 127, 143, 149, 168, 169, 241, 242, 257, 257, 279, 290, 301, 309, 336, 350, 395, 405, 453, 465, 543, 590, 599, 605, 748, 803], "q = (1/2, 1/2, 1/2)": [79, 99, 101, 104, 108, 119, 144, 147, 168, 181, 237, 243, 253, 261, 268, 298, 299, 306, 343, 345, 397, 398, 455, 464, 543, 595, 595, 606, 749, 802], "q = (0, 0, 1/2)": [81, 100, 102, 107, 114, 124, 154, 163, 176, 187, 194, 202, 243, 248, 265, 274, 297, 301, 363, 373, 382, 390, 464, 471, 484, 493, 622, 624, 794, 812], "q = (1, 0, 1/2)": [83, 94, 103, 108, 116, 122, 152, 174, 175, 192, 194, 194, 242, 248, 265, 272, 286, 309, 369, 369, 380, 390, 462, 473, 487, 492, 619, 627, 793, 812], "q = (1/2, 1/2, 0)": [87, 98, 107, 108, 116, 127, 154, 170, 171, 188, 216, 218, 241, 249, 263, 266, 289, 299, 370, 376, 384, 393, 455, 463, 487, 493, 623, 627, 793, 811]}, "dispersion_cm-1": {"(ζ, 0, 0)": {"ζ = 0": [0, 0, 0, 34, 35, 126, 134, 136, 137, 153, 155, 162, 237, 244, 253, 266, 285, 316, 327, 332, 429, 436, 440, 458, 534, 534, 601, 611, 759, 835], "ζ = 1/2": [25, 76, 87, 120, 120, 123, 135, 146, 155, 158, 183, 221, 245, 248, 259, 272, 285, 302, 336, 341, 414, 425, 447, 451, 538, 568, 596, 606, 755, 823], "ζ = 1": [33, 98, 99, 110, 118, 127, 143, 149, 168, 169, 241, 242, 257, 257, 279, 290, 301, 309, 336, 350, 395, 405, 453, 465, 543, 590, 599, 605, 748, 803]}, "(0, ζ, 0)": {"ζ = 0": [0, 0, 0, 34, 35, 126, 134, 137, 141, 153, 156, 161, 239, 244, 252, 263, 287, 315, 331, 332, 429, 436, 440, 453, 534, 534, 604, 611, 757, 835], "ζ = 1/2*": [81, 88, 103, 118, 129, 137, 147, 169, 173, 187, 190, 207, 243, 254, 270, 275, 293, 325, 326, 345, 395, 412, 454, 462, 493, 547, 592, 638, 779, 813], "ζ = 1": [33, 98, 99, 110, 118, 127, 143, 149, 168, 169, 241, 242, 257, 257, 279, 290, 301, 309, 336, 350, 395, 405, 453, 465, 543, 590, 599, 605, 748, 803]}, "(0, 0, ζ)": {"ζ = 0": [0, 0, 0, 34, 35, 126, 134, 136, 137, 145, 153, 168, 237, 242, 253, 266, 285, 316, 327, 331, 429, 436, 440, 466, 534, 534, 601, 606, 761, 835], "ζ = 1/4*": [64, 64, 105, 114, 116, 122, 124, 130, 151, 155, 165, 184, 238, 254, 256, 289, 296, 306, 322, 329, 418, 426, 452, 470, 507, 512, 614, 615, 772, 829], "ζ = 1/2": [81, 100, 102, 107, 114, 124, 154, 163, 176, 187, 194, 202, 243, 248, 265, 274, 297, 301, 363, 373, 382, 390, 464, 471, 484, 493, 622, 624, 794, 812]}}, "density_of_states": {"bin_width_cm-1": 50, "percent_of_modes": [0, 7, 16, 12, 9, 11, 9, 6, 3, 7, 4, 3, 5, 0, 0, 4, 3]}, "mean_frequency_cm-1": 320, "mean_frequency_by_element_cm-1": {"Sr": 128, "Ga": 237, "Nb": 269, "O": 407}, "debye_temperature_of_the_mean_frequency_K": 615, "widest_gap_cm-1": 110, "branch_groups": [{"branches": 24, "range_cm-1": [0, 474], "kinetic_energy_percent": {"O": 51, "Sr": 25, "Ga": 12, "Nb": 12}}, {"branches": 4, "range_cm-1": [484, 638], "kinetic_energy_percent": {"O": 96}}, {"branches": 2, "range_cm-1": [748, 835], "kinetic_energy_percent": {"O": 96}}], "zero_point_energy_meV_per_atom": 59.6, "vibrational_free_energy_meV_per_atom": {"50 K": 59, "100 K": 58, "200 K": 47, "298 K": 28, "600 K": -67, "1000 K": -249}, "vibrational_entropy_J_per_K_mol_atoms": {"50 K": 1.4, "100 K": 5.7, "200 K": 14.7, "298 K": 22.0, "600 K": 37.4, "1000 K": 49.6}, "isochoric_heat_capacity_J_per_K_mol_atoms": {"50 K": 3.5, "100 K": 9.3, "200 K": 16.5, "298 K": 20.0, "600 K": 23.4, "1000 K": 24.4}, "isochoric_specific_heat_at_298_K_J_per_g_K": 0.46, "mean_on_site_force_constant_N_per_m": {"Sr": 102, "Ga": 263, "Nb": 501, "O": 193}, "rms_displacement_along_one_axis_at_298_K_Å": null, "rms_displacement_along_one_axis_at_0_K_Å": null, "rms_displacement_by_axis_at_298_K_Å": null}, "ground_state": {"method": "r²SCAN", "program": "dft", "energy_above_hull_meV_per_atom": 0, "magnetic_order": "none"}, "notes_on_the_results": {"notes": ["No mode is imaginary at the wavevectors that were calculated. Between them the interpolation dips to 34i cm⁻¹ in a few modes, which is probably its own error. Calculated directly at q = (1/2, 0, 0), where it gave 30i, the lowest mode is 25 cm⁻¹.", "The optical frequencies at Γ are without the shift of the longitudinal modes, which takes none above the highest.", "The zone's boundary is listed only where a wave doubles the cell. The softest mode there has 70% of its kinetic energy on O and 30% on Sr. O moves furthest.", "The displacements are unsettled and may be far off, and the sums at 50 to 200 K are less sure than the rest, since they rest on the longest waves, which the interpolation makes too soft.", "The dispersion's lines are in the reciprocal axes of the conventional cell, and run from Γ up to the wave that doubles the primitive cell. A point with * is interpolated, which is least sure for the lowest branches, and can make a real mode imaginary. At ζ = 0 the longitudinal modes have their shift for that direction. Here the interpolation may well make the lowest modes too soft.", "The remaining notes are on the crystal's structure and ground state.", "The crystal's relaxation began in space group P2_1/c with 20 atoms in the primitive cell, and ended within 0.03 Å of the higher symmetry of space group C2/m."]}, "run_times": {"this_property": ["r²SCAN single point, 86 runs: from 9 s (10 atoms, 72 k-points) to 29 s (20 atoms, 32 k-points) on 4 vCPUs (Intel Xeon), summing to 27 min.", "r²SCAN single point, 9 runs (40 atoms, 18 k-points): 10 to 17 s each on 16 vCPUs (AMD EPYC), summing to 1.9 min.", "r²SCAN DFPT permittivity and Born charges with their ground state (10 atoms, 4×4×4 k-mesh, further k-points of its own for the field's response): 16 s on 16 vCPUs (Intel Xeon).", "phonopy, phonon spectrum and thermal properties from given force constants (10 atoms): 5 s on 4 vCPUs (AMD EPYC).", "phonopy, phonon density of states from given force constants (10 atoms): 2 s on 4 vCPUs (AMD EPYC).", "phonopy, phonon dispersion from given force constants (10 atoms): 1 s on 4 vCPUs (AMD EPYC).", "Together these used 2.4 vCPU-hours."]}}